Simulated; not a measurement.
{"property": "binding energies and charge levels of a defect pair", "host": "bulk 2H-WSe₂", "formula": "WSe2", "space_group": "P6_3/mmc", "defect": "Mo on a site of W next to an interstitial H", "symbol": "Mo_W–H_i", "method": "The defects' values and the gaps are calculated by DFT, and not measured. The main ones are the hybrid HSE06's, with r²SCAN's beside them where those were obtained. The program is the DFT code, a plane-wave PAW code, at 420 eV, with one mean-value k-point in each supercell. In every functional the cell is held at the measured lattice, and the host's sites and the distances between them are r²SCAN's. At each charge r²SCAN relaxed many starts in the small cell (sites, bonds made or broken, spins and random moves), and the best of those in the main cell. HSE06 then relaxed the best few at the charges that might be stable, with further starts where a carrier might settle on one atom. Charged cells have Kumagai and Oba's correction (Phys. Rev. B 89, 195205), by our own code, with the static permittivity. Band edges are the perfect crystal's in the same functional, a hybrid's from a coarse mesh plus r²SCAN's change to a fine one, and they aren't shifted to the measured gap. As a check of the size, r²SCAN's lowest structures were relaxed again in the large cell. There is no spin–orbit coupling, dispersion term or vibrational energy. Each run's spin is collinear and fixed. Open shells with no net spin were tried only on dangling bonds in a covalent crystal, or where some moments had turned over by themselves. Holes on separate anions were mostly tried only with parallel spins, so their net spin is undecided.", "known_error": "Against 60 measured levels of pairs, most of them in Si and none a deep one in an oxide, this method's HSE06 missed by 0.09 eV on average and by at most 0.42, so close levels or spins may be in the wrong order, and 14 of the 60 came out metastable or at or beyond a band's edge. Against 18 measured binding energies HSE06 missed by 0.21 eV on average and by at most 0.74, nearly always binding too strongly. Other functionals' values weren't checked against measurements. Levels in wide-gap oxides and nitrides are probably less sure, since they move with the share of exact exchange. The large cell moved about 95% of r²SCAN's levels and bindings by 0.09 eV or less, though it tends to move a layered host's further. Searching 61 defects again, with three times the random moves, found a lower state in HSE06 for 5 of them, by 0.2 to 0.5 eV, and at 7 of 183 stable charges.", "definitions": "The two parts are nearest neighbours of their kinds of site, and an interstitial lies beside its partner or on an atom beside it. A binding energy is the separate parts' energy less the pair's, so it's positive where they attract. At a fixed charge the parts share it in the cheapest way that their counted states allow, which may leave a hole (h⁺) or an electron (e⁻) to the crystal. At a given Fermi level each has its own stable charge, and electrons come and go at that level. A neutral defect is the lowest of its neutral state and its charged ones with their carriers given to the crystal, at the band's edge or self-trapped. Each charge has the lowest sites, shape and spin that were found for it, so a level may join states on unlike sites. Levels are thermodynamic. Stable charges, structures and unlabelled values are HSE06's. A level at or just beyond an edge is of a localised state, and may lie inside the real gap, above all where HSE06's is too narrow. Another functional's values are for the same charges, from its own valence band, and may lie outside its own gap. They're left out where no such state was obtained in it, or its lowest isn't counted. A state isn't counted if a carrier has over 30% of its weight spread on the far half of the atoms, so shallow, hydrogen-like levels are missing, and such a donor or acceptor shows as charged across the gap. Nor is one in which the host breaks down at an extreme charge, by joining its anions with more holes than the parts bring or by further atoms leaving their sites, though most that have a milder charge's shape do count, as do most pairs with v_O at +2. Such states weren't searched in full. A state's energy is its cell's less the perfect cell's, with its electrons exchanged at the valence band's top and no reservoir for its atoms. Its nearest atoms are in Å from its middle. An atom's moment is the spin in its share of the cell, which can be a neighbour's dangling bond's. A small v is a vacancy.", "notes_with_values_in_HSE06_unless_they_name_another_method": [], "band_gap_eV": {"HSE06": 1.45, "r2SCAN": 1.1}, "binding_energies": {"at_fixed_charge": [{"reaction": "Mo_W(0) + H_i(+1) → Mo_W–H_i(+1)", "binding_eV": {"HSE06": 0.0, "r2SCAN": 0.0, "r2SCAN_in_the_large_cell": 0.01}}, {"reaction": "Mo_W(0) + H_i(0) → Mo_W–H_i(0)", "binding_eV": {"HSE06": 0.25, "r2SCAN": 0.18, "r2SCAN_in_the_large_cell": 0.19}}], "by_fermi_level_in_HSE06": [{"fermi_level": "the valence band's top", "reaction": "Mo_W(0) + H_i(+1) → Mo_W–H_i(+1)", "binding_eV": {"HSE06": 0.0}}, {"fermi_level": "mid-gap", "reaction": "Mo_W(0) + H_i(+1) → Mo_W–H_i(+1)", "binding_eV": {"HSE06": 0.0}}, {"fermi_level": "the conduction band's bottom", "reaction": "Mo_W(0) + H_i(0) → Mo_W–H_i(0)", "binding_eV": {"HSE06": 0.25}}], "between_neutral_defects_in_HSE06": {"binding_eV": {"HSE06": 0.25}, "with_their_carriers_in_the_crystal": []}}, "stable_charges_in_HSE06": [1, 0], "charge_transition_levels": [{"transition": "(+1/0)", "above_valence_band_eV": {"HSE06": 0.93, "r2SCAN": 0.81, "r2SCAN_in_the_large_cell": 0.84}, "below_conduction_band_in_HSE06_eV": 0.52}], "parts_alone": {"Mo_W": {"stable_charges_in_HSE06": [0], "charge_transition_levels": []}, "H_i": {"stable_charges_in_HSE06": [1, 0], "charge_transition_levels": [{"transition": "(+1/0)", "above_valence_band_eV": {"HSE06": 1.18, "r2SCAN": 0.99, "r2SCAN_in_the_large_cell": 1.02}, "below_conduction_band_in_HSE06_eV": 0.27}]}}, "states": [{"method": "HSE06", "charge": 1, "stable_for_fermi_levels_eV": [0.0, 0.93], "net_spin_μB": 0, "structure": "One H lies between the sites, with 3 W at 1.91 to 1.92 Å. One Mo lies on a 6-fold site of W, with 6 Se at 2.51 to 2.52 Å. Those two atoms are 5.01 Å apart.", "energy_eV": {"HSE06": 5411.859}, "of_which_Kumagai_Oba_correction_eV": 0.13, "nearest_atoms": ["H 2.46 0.47 0.00", "Mo -2.46 -0.47 0.00", "W 4.12 -0.48 0.00", "W 2.46 2.38 0.00", "W 0.80 -0.49 0.00", "Se -2.47 1.42 1.66", "Se -2.47 1.42 -1.66", "Se -0.83 -1.42 1.66", "Se -0.83 -1.42 -1.66", "Se -4.10 -1.42 1.65", "Se -4.10 -1.42 -1.65", "Se 2.46 -1.45 1.67", "Se 2.46 -1.45 -1.67", "Se 4.12 1.44 1.67", "Se 0.79 1.43 1.67", "Se 4.12 1.44 -1.67", "Se 0.79 1.43 -1.67", "W -0.84 2.38 0.00", "W -0.82 -3.31 0.00", "W -4.10 -3.31 0.00", "W -4.11 2.37 0.00", "W -5.74 -0.48 0.00"], "next_state_found": {"method": "HSE06", "higher_by_eV": {"HSE06": 0.03}, "net_spin_μB": 0, "structure": "One H lies between the sites, with 1 Mo at 1.90 Å and 2 W at 1.91 Å. One Mo lies on a 6-fold site of W, with 1 H at 1.90 Å and 6 Se at 2.51 to 2.54 Å. Those two atoms are 1.90 Å apart."}}, {"method": "HSE06", "charge": 0, "stable_for_fermi_levels_eV": [0.93, 1.45], "net_spin_μB": 1, "structure": "One H lies between the sites, with 2 W at 1.84 Å. One Mo lies on a 6-fold site of W, with 1 H at 2.24 Å, 6 Se at 2.47 to 2.57 Å and 2 W at 3.12 to 3.13 Å. Those two atoms are 2.24 Å apart. Its largest moments, in μB, are 0.81 on Mo.", "energy_eV": {"HSE06": 5412.788}, "of_which_Kumagai_Oba_correction_eV": 0, "nearest_atoms": ["H 0.00 -1.12 0.00", "Mo 0.00 1.12 0.00", "W 1.62 -1.99 0.00", "W -1.62 -2.00 0.00", "Se 0.00 2.91 -1.71", "Se 0.00 2.91 1.71", "Se 0.00 -2.96 -1.69", "Se 0.00 -2.96 1.69", "Se -1.61 -0.03 -1.64", "Se -1.61 -0.03 1.64", "Se 1.62 -0.02 -1.64", "Se 1.62 -0.02 1.64", "W -1.62 3.79 0.00", "W 1.63 3.79 0.00", "W -3.27 0.92 0.00", "W 3.28 0.93 0.00"], "next_state_found": {"method": "HSE06", "higher_by_eV": {"HSE06": 0.25}, "net_spin_μB": 1, "structure": "One H lies between the sites, with 2 W at 1.85 Å. One Mo lies on a 6-fold site of W, with 6 Se at 2.51 to 2.52 Å and 1 W at 3.23 Å. Those two atoms are 4.91 Å apart. Its largest moments, in μB, are 0.65 on W."}}, {"method": "HSE06", "charge": -1, "stable_for_fermi_levels_eV": null, "net_spin_μB": 0, "structure": "One H lies between the sites, with 2 W at 1.82 to 1.83 Å. One Mo lies 0.33 Å from a 6-fold site of W, with 1 H at 2.42 Å, 6 Se at 2.46 to 2.59 Å and 2 W at 2.97 to 2.99 Å. Those two atoms are 2.42 Å apart.", "energy_eV": {"HSE06": 5414.395}, "of_which_Kumagai_Oba_correction_eV": 0.134}], "search": {"charges_tried": [-3, -2, -1, 0, 1, 2, 3], "r2SCAN_relaxations_in_the_small_cell": 340, "r2SCAN_relaxations_in_the_main_cell": 32, "HSE06_relaxations": 9}, "host_crystal": {"lattice": "measured (Schutte et al., Journal of Solid State Chemistry, 1987, doi:10.1016/0022-4596(87)90057-0), with the atoms relaxed in r²SCAN", "primitive_cell_Å": ["3.2820 0.0000 0.0000", "-1.6410 2.8423 0.0000", "0.0000 0.0000 12.9600"], "atoms_Å": ["W 0.0000 1.8949 3.2400", "W 1.6410 0.9474 9.7200", "Se 0.0000 1.8949 8.0526", "Se 1.6410 0.9474 4.9074", "Se 1.6410 0.9474 1.5726", "Se 0.0000 1.8949 11.3874"], "static_permittivity_in_r2SCAN_xx_yy_zz": [14.7, 14.7, 6.8], "supercells": {"small": {"atoms": 72, "nearest_image_Å": 11.4}, "main": {"atoms": 120, "nearest_image_Å": 13.1, "matrix": [[0, -4, 0], [1, 0, 1], [-5, -3, 0]], "k_point": [0.23, 0.27, 0.25]}, "large": {"atoms": 240, "nearest_image_Å": 18.3}}}, "run_times": ["search of many r²SCAN relaxations, four at a time, in the small cell, 10 runs (72 to 73 atoms): 1,363 to 3,464 s each on 16 vCPUs (AMD EPYC).", "r²SCAN relaxation, in the main cell, 33 runs: 88 to 709 s each on 8 vCPUs (AMD EPYC, Intel Xeon).", "HSE06 band edges, in the primitive cell (6 atoms): 15 s on 32 vCPUs (AMD EPYC).", "r²SCAN band edges, in the primitive cell, 2 runs (6 atoms): 6 to 10 s each on 32 vCPUs (AMD EPYC).", "HSE06 relaxation, in the main cell, 10 runs: 8 to 27 s each on one H100.", "r²SCAN relaxation, in the large cell, 4 runs: 6 to 14 s each on one H100."]}